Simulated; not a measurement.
{"formula": "Ti5NiSb3", "space_group": "P6_3/mcm", "property": "dilute substitutional solute", "of": {"solute": "Mn"}, "method": {"name": "r²SCAN supercell, relaxed in a fixed cell and corrected for its strain", "program": "dft", "known_error": "In pure non-magnetic metals, plain r²SCAN missed 22 measured heats of solution by 0.13 eV on average and up to 0.5, 32 changes of volume by 0.6 Å³ and up to 3.8, with transition metals' the worst, and 18 bindings with a vacancy by 0.07 eV and up to 0.2, and all three heats at saturation were 0.3 to 0.7 eV too high; no compound was checked; no magnet was checked in this functional."}, "notes": ["One atom of Mn took the place of one of Ni or Ti or Sb in an antiferromagnetic supercell of 72 atoms that repeats every 9.8 Å, and the atoms were relaxed in the fixed cell. Each of six unlike sites was calculated.", "An element's sites are numbered in the order in which the structure lists them.", "The values leave out spin–orbit coupling."], "caution": "Some of these results are doubtful; see the notes after them.", "structure": {"cell": {"a": 8.149, "c": 5.427}, "sites": [["Ti", "4d", "1/3", "2/3", 0], ["Ti", "6g", 0.259, 0, 0.25], ["Ni", "2b", 0, 0, 0], ["Sb", "6g", 0.6139, 0, 0.25]], "relaxed_in": "r²SCAN", "starting_structure": "a calculated one from the Materials Cloud three-dimensional crystals database, as copied in the data set Massive Atomic Diversity"}, "values": {"heat_of_solution_from_its_element_eV": null, "heat_of_solution_at_saturation_eV": null, "change_of_volume_Å3_per_solute_atom": null}, "ground_state": {"method": "r²SCAN", "program": "dft", "energy_above_hull_meV_per_atom": 4, "magnetic_order": "antiferromagnetic", "kind_of_order_is_decided_in_this_method": false}, "notes_on_the_results": {"notes": ["With the Mn on Sb, a check fails. It changes the moments of atoms over 5.1 Å away by up to 0.4 μB, so the supercell has left the crystal's magnetic state. So the numbers below are only as calculated, and none counts as a value.", "Its heat of solution on Ni is 0.24 eV, counted from antiferromagnetic δ-Mn (space group Im-3m, lower in r²SCAN than its usual form). That is for the growth of the host that favours the solute most, with a chemical potential, counted from the element at 0 K, of −0.71 eV for Ni, in equilibrium with solid Ti₁₀Sb₇ (structure by analogy), solid Ti₁₀NiSb₅ (structure by analogy) and solid Ti₃Ni₄Sb₄ from OQMD. The heat would be 0.51 eV on Ti1, 0.70 eV on Ti2, 0.71 eV on Ti2, 1.17 eV on Sb and 1.18 eV on Sb, in the growth that favours each. At saturation the heat on Ni is 0.37 eV, with chemical potentials, counted from the elements at 0 K, of −0.12 eV for Mn and −0.71 eV for Ni, in equilibrium with solid Ti₁₀NiSb₅ (structure by analogy) and solid Ti₁₀MnSb₅ (structure by analogy). That heat depends on how stable solid Ti₁₀NiSb₅ and solid Ti₁₀MnSb₅ really are, for which only a predicted structure was used. The higher the heat at saturation, the less dissolves.", "With the Mn on Ni, relaxing moves the nearest atoms: 6 Ti by 0.04 Å outwards; 2 Ni by 0.03 Å outwards. The Mn stays on the site, and as nearest neighbours has 6 Ti at 2.55 Å and 2 Ni at 2.75 Å. By the cell's stress and the host's bulk modulus, each atom of Mn would swell the crystal by 2.5 Å³, or 15% of a mean atom's volume. The Mn has a moment of 2.50 μB. A real solute's may fluctuate or be screened, which this calculation can't show, and its size and heat depend on it. The cell has a net moment of 1.70 μB, along the solute's.", "On Ti1 the Mn would change the volume by −0.1 Å³, has a moment of 3.57 μB, and has 2 Ti at 2.71 Å and 6 Sb at 2.87 Å. On Ti2 it would change the volume by +0.2 Å³, has a moment of 3.70 μB, and has 2 Ni at 2.54 Å and 5 Sb at 2.76 to 2.91 Å. On Ti2 it would change the volume by +0.2 Å³, has a moment of 3.70 μB, and has 2 Ni at 2.54 Å and 5 Sb at 2.76 to 2.91 Å.", "No site between the atoms was calculated. Each cell was relaxed again after the Mn had been pushed 0.3 Å off its place, so that no symmetry could hold it. That gained no more than 0.02 eV. A lower form may still have been missed. Zero-point motion and the entropy of vibrations are left out.", "The remaining notes are on the crystal's structure and ground state.", "The magnetic order is undecided, since the lowest states are too close to rank with confidence. DFT often gives a metal weak moments that the real one lacks, so this one's may not be real."]}, "run_times": {"this_property": ["Choice of a supercell: 3 s on 16 vCPUs (AMD EPYC).", "r²SCAN single point, 21 runs (spin-polarised): from 64 s (72 atoms, 16 k-points) to 9.8 min (72 atoms, 120 k-points) on 16 vCPUs, summing to 80 min.", "r²SCAN relaxation in a fixed cell, 20 runs (72 atoms, 16 k-points, spin-polarised): from 75 s (2 steps) to 5.3 min (5 steps) on 16 vCPUs (AMD EPYC), summing to 63 min.", "Together these used 38 vCPU-hours.", "Its runs, timed or not, include those on the perfect crystal, but not any shared ones behind its elements' energies and its competing phases."]}}